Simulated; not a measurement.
{"formula": "CsLaMnS3", "space_group": "Cmcm", "property": "band gap", "method": {"name": "HSE06, without phonons or spin–orbit coupling", "program": "dft", "known_error": "In our tests on eight chalcogenides of divalent manganese, HSE06 missed the measured gap by 0.3 eV on average, and was about 1 eV too narrow in the one oxide."}, "notes": ["Whether the gap is direct is judged in the zone of the magnetic cell, which is twice as large as the crystal's primitive cell and folds its bands.", "Excitations within a partly filled d shell can absorb light far below this gap.", "The remaining notes are on the crystal's structure and ground state.", "r²SCAN+rVV10 can choose the wrong magnetic order, or give one to a crystal that really has none."], "structure": {"cell": {"a": 4.226, "b": 15.056, "c": 11.248}, "sites": [["Cs", "4c", 0, 0.2614, 0.25], ["La", "4a", 0, 0, 0], ["Mn", "4c", 0, 0.5389, 0.25], ["S", "4c", 0, 0.9523, 0.25], ["S", "8f", 0, 0.3807, 0.5698]], "relaxed_in": "r²SCAN+rVV10", "starting_structure": "a calculated one from the Open Quantum Materials Database"}, "values": {"band_gap_eV": 3.07, "gap_type": "indirect", "least_direct_gap_eV": 3.1}, "ground_state": {"method": "r²SCAN+rVV10", "program": "dft", "energy_above_hull_meV_per_atom": 33, "band_gap_eV": 2.03, "magnetic_order": "antiferromagnetic"}, "run_times": {"this_property": ["HSE06 single point with band energies (24 atoms, 12 k-points, bands at 8 k-points, spin-polarised): 48 s on 32 vCPUs (AMD EPYC)."]}}